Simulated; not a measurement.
{"formula": "In2SnTe", "space_group": "I-42d", "property": "relaxed structure and formation energy", "method": {"name": "r²SCAN+rVV10", "program": "dft", "known_error": "On compounds with a large volume per atom in our tests, it missed measured formation enthalpies by 0.06 eV per atom and volumes by 1.7% on average."}, "notes": ["A learned potential took the relaxation's first steps, and DFT finished it. No distortion of lower symmetry was looked for, except any that an order of spins or orbitals brings, so the crystal may be unstable against one.", "The values with spin–orbit coupling rest on a further run, with no atom moved. All the others leave it out.", "The hull is built from a list of measured and predicted phases of these elements, in the same method. Most of those were relaxed by a learned potential and then loosely by DFT, which in a few left the potential's cell as it was.", "The formation energy is relative to fcc In, grey Sn and trigonal Te.", "Our list of phases has no other structure of this formula, so none was compared.", "With spin–orbit coupling a gap in r²SCAN+rVV10 is usually too narrow, so it needn't be nearer the real one than the gap without."], "caution": "Some of these results are doubtful; see the notes after them.", "values": {"formation_energy_eV_per_atom": -0.199, "energy_above_hull_meV_per_atom": 21, "cohesive_energy_eV_per_atom": 3.02, "band_gap_eV": 0.12, "gap_is_direct": true, "least_direct_gap_eV": 0.12, "density_g_per_cm3": 5.51, "volume_Å3_per_atom": 35.88, "magnetic_order": "none", "formation_energy_with_spin_orbit_eV_per_atom": -0.198, "band_gap_with_spin_orbit_eV": 0.0, "dimensions_of_bonding": 3, "is_polar": false, "nearest_neighbours_Å": {"In–Sn": 2.78, "In–Te": 2.93}, "neighbours": {"In": "2 Sn at 2.78 Å and 2 Te at 2.93 Å", "Sn": "4 In at 2.78 Å [tetrahedron]", "Te": "4 In at 2.93 Å [TeIn₄ tetrahedron]"}, "lowest_mixture_of_other_formulas": [{"formula": "In4Te3", "space_group": "Pnnm", "share_of_atoms": 0.583, "formation_energy_eV_per_atom": -0.377, "structure_is_from": "the Materials Project"}, {"formula": "Sn", "share_of_atoms": 0.25}, {"formula": "In", "share_of_atoms": 0.167}], "energy_above_that_mixture_meV_per_atom": 21}, "structure": {"cell": {"a": 6.566, "c": 13.314}, "sites": [["In", "8d", 0.2298, 0.25, 0.125], ["Sn", "4a", 0, 0, 0], ["Te", "4b", 0, 0, 0.5]], "relaxed_in": "r²SCAN+rVV10", "before_relaxation": {"source": "a calculated one from the Alexandria database", "space_group": "I-42d", "cell": {"a": 6.684, "c": 13.54}, "sites": [["In", "8d", 0.2307, 0.25, 0.125], ["Sn", "4a", 0, 0, 0], ["Te", "4b", 0, 0, 0.5]]}}, "notes_on_the_results": {"notes": ["With a gap as narrow as this crystal's, r²SCAN+rVV10 can put the wrong valley lowest, as it does in Ge.", "The relaxed crystal is itself among the listed phases, one from Alexandria.", "No moments survive from a start with parallel spins.", "The band gap is direct, at Γ.", "With spin–orbit coupling any gap is at most 0.01 eV.", "In r²SCAN+rVV10, a gap as narrow as this crystal's is often half the real one, or less."]}, "run_times": {"relaxation_and_ground_state": ["The learned potential PET-MAD, first guess at the structure, which DFT may not use (8 atoms): 11 s on 4 vCPUs (Intel Xeon).", "r²SCAN+rVV10 single point, 4 runs (8 atoms): from 7 s (75 k-points, light settings) to 41 s (32 k-points, spin-polarised) on 4 vCPUs (AMD EPYC), summing to 84 s.", "r²SCAN+rVV10 relaxation, 2 runs (8 atoms, 147 k-points): 39 s (6 steps) and 49 s (2 steps) on 16 vCPUs.", "r²SCAN+rVV10 single point with band energies (8 atoms, 75 k-points, bands at 61 k-points): 9 s on 16 vCPUs (AMD EPYC).", "r²SCAN+rVV10 single point with band energies, 2 runs (8 atoms, 75 k-points, bands at 3 k-points): 19 to 38 s each on 4 vCPUs.", "r²SCAN+rVV10+SOC single point with band energies (8 atoms, 75 k-points, bands at 8 k-points): 70 s on 16 vCPUs (Intel Xeon).", "Together these used 55 vCPU-minutes."]}}